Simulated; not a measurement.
{"formula": "ScCu", "space_group": "Pm-3m", "property": "electron–phonon coupling and superconductivity", "method": {"name": "Harmonic phonons and their coupling to the electrons by linear response in r²SCAN, without spin–orbit coupling, and then the isotropic Eliashberg equations, with an assumed μ* of 0.13, the conventional value (arXiv:cond-mat/9604124), which we take at the phonons' root mean square energy", "program": "dft", "known_error": "In our tests on 39 superconductors it gave 0.3 to 5.5 times the measured transition temperature, and typically 1.3 times, on 20 its λ was typically 1.5 times the value inferred from experiment, and a few metals that hardly superconduct, or don't, got transitions of up to 12 K."}, "notes": ["The mesh of phonons stands for a supercell 14 Å wide. The electrons' smearing of 0.4 eV, with which the phonons were calculated, can hide a weak charge-density wave. For the sums over the Fermi surface, the phonons and their coupling were interpolated onto a much denser mesh.", "Spin fluctuations are left out, and if they are strong here they would lower the transition, or remove it.", "Our own script gets the gap at 0 K, which is Δ and not 2Δ, from the isotropic transition by Mitrović's fit, the coherence length from that gap, and the penetration depth from λ and the plasma energy, as means over directions for a crystal without defects."], "caution": "Some of these results are doubtful; see the notes after them.", "structure": {"cell": {"a": 3.236}, "sites": [["Sc", "1a", 0, 0, 0], ["Cu", "1b", 0.5, 0.5, 0.5]], "relaxed_in": "r²SCAN", "starting_structure": "a measured one from the Crystallography Open Database"}, "values": {"electron_phonon_coupling_lambda": 0.49, "lambda_by_the_element_that_moves": {"Sc": 0.16, "Cu": 0.33}, "three_lowest_branches_share_of_lambda_percent": 71, "most_strongly_coupled_share_of_the_zone_that_gives_half_of_lambda_percent": 29, "superconducting_temperature_K": 0.67, "superconducting_temperature_at_other_mu_star_K": {"0.10": 1.2, "0.16": 0.33}, "superconducting_temperature_anisotropic_K": 0.72, "superconducting_temperature_by_mcmillans_formula_K": 0.81, "superconducting_temperature_by_allen_and_dynes_formula_K": 0.83, "superconducting_gap_meV": 0.1, "london_penetration_depth_nm": 43, "coherence_length_nm": 780, "sommerfeld_coefficient_with_phonon_enhancement_mJ_per_K2_per_mol_of_formula_units": 4.3, "states_of_both_spins_at_fermi_level_per_eV_per_atom": 0.62, "plasma_energy_eV": 5.5, "root_mean_square_fermi_speed_1e6_m_per_s": 0.57, "coupling_weighted_logarithmic_mean_phonon_energy_meV": 11, "coupling_weighted_root_mean_square_phonon_energy_meV": 16, "lambda_times_mean_square_phonon_energy_meV2": 120, "phonon_energy_below_which_half_of_lambda_lies_meV": 9.2, "highest_phonon_energy_meV": 30}, "measured": ["Measured: superconducting temperature 0.47 K (CsCl type)."], "ground_state": {"method": "r²SCAN", "program": "dft", "energy_above_hull_meV_per_atom": 0, "magnetic_order": "none"}, "notes_on_the_results": {"notes": ["The anisotropic transition temperature is from equations that let the gap vary over the Fermi surface, and follow the density of states away from the Fermi level. At a quarter of that temperature, the middle 90% of the states at the Fermi level have gaps of 0.074 to 0.123 meV, a spread of 47% of their mean. With a transition under 1 K, that spread is unsure, and isn't among the values.", "With an eighth of the points on the mesh for the Fermi surface, λ comes out within 1%, and the transition within 0.1 K. The full mesh's density of states is within 3% of the converged one. The phonons' own mesh wasn't refined. At q = (0.5, 0, 0) and q = (0.5, 0.5, 0) in the reciprocal axes of the cell that is given, where a distortion would double the primitive cell, the phonons are merely interpolated, so an instability there could be missed.", "The remaining notes are on the crystal's structure and ground state.", "Learned potentials relaxed some other structures of this formula and put them higher, and DFT didn't calculate them, so one may still be lower."]}, "run_times": {"this_property": ["r²SCAN single point (2 atoms, 256 k-points): 4 s on 4 vCPUs (AMD EPYC).", "r²SCAN relaxation, 2 runs (2 atoms): 5 s (2,916 k-points, 2 steps) and 8 s (6,912 k-points, 3 steps) on 4 vCPUs (AMD EPYC).", "r²SCAN DFPT electron–phonon coupling with its ground state, Boltzmann resistivity and Eliashberg equations (2 atoms, 1,458 k-points, 54-point q-mesh, 35,152-point fine k- and q-mesh): 3.6 min on 16 vCPUs (AMD EPYC).", "Together these used 58 vCPU-minutes."]}}